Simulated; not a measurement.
{"formula": "BaSc2Si3O10", "space_group": "P2_1/m", "property": "point defect", "of": {"defect": "V on Sc's site"}, "method": {"name": "HSE06 supercell at one k-point, with the atoms held where r²SCAN left them after a search in PBEsol, and corrected for its size", "program": "VASP 6.6.1, with our DFT code for the band gap and the permittivities, and pydefect 0.10.1 for the correction", "known_error": "Twelve levels of V to Ni in five semiconductors, none an oxide or halide, lay 0.2 eV too near the valence band on average and up to 0.75."}, "notes": ["Charges from +2 to −2 were calculated, in a supercell of 96 atoms whose images lie 9.6 Å apart. There, at one mean-value k-point, away from Γ, VASP relaxed 27 defect structures with PBEsol, and then, with r²SCAN, the best at each charge that the defect held. A relaxation stops, often at its first step in the second functional, once it is predicted to gain under 4 meV more in the first or 8 meV in the second, and that gain is counted. One that runs out of steps may have up to 50 meV left. The size correction (after Kumagai and Oba) uses a static permittivity of 9.6 to 10.5 by axis.", "VASP then ran HSE06 on five of the defect's structures and on the perfect cell, with the atoms held. Those are the states that were stable in r²SCAN or might become so, with any other spin that lay lowest in PBEsol but that neither of the two could hold, and the hybrid hasn't tested any other charge. The valence-band top is the perfect cell's highest level, moved by r²SCAN's step from its k-point to the true top, and the gap of 6.8 eV is HSE06's by our DFT code.", "Only the nearest neighbours are listed, so longer bonds may be left out.", "The remaining notes are on the crystal's structure and ground state.", "The gap in r²SCAN is typically 20 to 30% too narrow, by our tests."], "caution": "Some of these results are doubtful; see the notes after them.", "structure": {"cell": {"a": 5.281, "b": 11.948, "c": 6.602, "beta": 107.19}, "sites": [["Ba", "2e", 0.2396, 0.25, 0.4758], ["Sc", "4f", 0.1518, 0.6018, 0.1777], ["Si", "2e", 0.427, 0.25, 0.0121], ["Si", "4f", 0.3028, 0.5537, 0.7104], ["O", "2e", 0.1238, 0.25, 0.8614], ["O", "2e", 0.6539, 0.25, 0.8928], ["O", "4f", 0.102, 0.5424, 0.8577], ["O", "4f", 0.1482, 0.6116, 0.4865], ["O", "4f", 0.4566, 0.0608, 0.6989], ["O", "4f", 0.4587, 0.1424, 0.1686]], "relaxed_in": "r²SCAN", "starting_structure": "a measured one from the Crystallography Open Database"}, "values": {"host_band_gap_eV": 6.84, "stable_charges": null, "transition_levels": [{"charges": "+2/+1", "above_valence_band_eV": 0.69, "below_conduction_band_eV": 6.14}, {"charges": "+1/0", "above_valence_band_eV": 1.99, "below_conduction_band_eV": 4.85}, {"charges": "0/-1", "above_valence_band_eV": 4.37, "below_conduction_band_eV": 2.47}, {"charges": "-1/-2", "above_valence_band_eV": null, "below_conduction_band_eV": null}]}, "ground_state": {"method": "r²SCAN", "program": "our DFT code", "energy_above_hull_meV_per_atom": 0, "magnetic_order": "none"}, "notes_on_the_results": {"notes": ["The study in r²SCAN has these doubts. At a charge of −2, but for the move of the conduction-band bottom to HSE06's, electrons are bound hardly more deeply than in the perfect crystal, if at all, and may lie on the host. So that charge isn't counted. Whether a charge more negative than −1 is stable isn't known, since that turns on an energy that this method can't give. The hybrid ran only on its structures, so a level beside a charge of −2 isn't settled here either.", "As the Fermi level rises through the gap, the defect's charge seems to go from +2 to +1, then 0, then −1, then −2. (+2/+1) lies 0.69 eV above the valence-band top and 6.14 eV below the conduction-band bottom. (+1/0) lies 1.99 eV above the valence-band top and 4.85 eV below the conduction-band bottom. (0/−1) lies 4.37 eV above the valence-band top and 2.47 eV below the conduction-band bottom. (−1/−2) isn't settled, and came out 6.49 eV above the valence-band top and 0.34 eV below the conduction-band bottom.", "Counting from the valence-band top, the study from r²SCAN's energies, in the same gap, has (+2/+1) at 1.38 eV; (+1/0) at 2.45 eV; (0/−1) at 4.48 eV; (−1/−2) at 6.37 eV. Not all of that study's levels are settled.", "At a charge of +2, it has 6 O at 1.79 to 2.05 Å, where Sc had 6 O at 2.05 to 2.26 Å. At a charge of +1, with one unpaired electron and 93% of the atoms' spin on one V, it has 6 O at 1.84 to 2.19 Å, where Sc had 6 O at 2.05 to 2.26 Å. At a charge of 0, with two unpaired electrons and 98% of the atoms' spin on one V, it has 6 O at 1.97 to 2.22 Å, where Sc had 6 O at 2.05 to 2.26 Å. At a charge of −1, with three unpaired electrons and 99% of the atoms' spin on one V, it has 6 O at 2.11 to 2.30 Å, where Sc had 6 O at 2.05 to 2.26 Å. At a charge of −2, with four unpaired electrons and 79% of the atoms' spin on one V, it has 6 O at 2.09 to 2.31 Å, where Sc had 6 O at 2.05 to 2.26 Å.", "At a charge of −2 at least one starting structure didn't settle, or rearranged the whole cell, and is left out. Where V has a partly filled d or f shell, its levels are less sure, since its structures and spins come from semilocal functionals, and a hybrid too can misplace such a shell.", "HSE06 often makes so wide a gap too narrow, by a few tenths of an eV or, in the widest, by over 2 eV, so levels may lie further from one edge or both than is given, and one just inside the true gap may be missed."]}, "run_times": {"this_property": ["Our DFT code, r²SCAN single point (32 atoms, 24 k-points): 22 s on 4 vCPUs (AMD EPYC).", "Our DFT code, HSE06 single point with band energies (32 atoms, 12 k-points, bands at 3 k-points): 1.8 min on 16 vCPUs (AMD EPYC).", "Our DFT code, r²SCAN single point with band energies (32 atoms, 48 k-points, bands at 4 k-points): 25 s on 16 vCPUs (AMD EPYC).", "Our DFT code, r²SCAN DFPT Γ-point phonons, permittivity and Born charges with their ground state (32 atoms, 24 k-points, further k-points of its own for the field's response): 81 s on 16 vCPUs (AMD EPYC).", "pydefect, finite-size charge corrections, 28 runs: 2 to 4 s each on 4 vCPUs, summing to 77 s.", "Its runs, timed or not, include those on the perfect crystal, and the semilocal search for the defect's structures."]}}